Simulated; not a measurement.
{"formula": "FeOCl", "space_group": "Pmmn", "property": "a magnetic insulator's quasiparticle gap, and each spin's band edges", "method": {"name": "spin-polarised G₀W₀, starting from the crystal as relaxed in r²SCAN+U+rVV10 (U = 2.5 eV on Fe)", "program": "VASP 6.6.1; our DFT code", "settings": {"start": "r²SCAN+U"}, "as_run": ["The shifts are those of like states in self-consistent r²SCAN+U, at the edges' k-points and others near them in energy. That run has a U of 4 eV, starts from the collinear filling of the d orbitals, and tries no other."], "by_quantity": ["band gap, least direct gap: G₀W₀ from r²SCAN+U", "band gap: G₀W₀ from r²SCAN+U with spin–orbit coupling"], "spin_orbit_shift_from": {"band gap": "r²SCAN+U"}, "in_general": "One step of many-body perturbation theory corrects each spin's band edges, in the ground state's magnetic order. Multiplets and phonons are left out, as is spin–orbit coupling unless named. Against 15 magnets' measured, mostly optical gaps, G₀W₀ from r²SCAN missed by 0.35 eV on average. From HSE06 it was near for Mn²⁺, and otherwise 0.8–1.8 eV too wide. In one more, nearly gapless in r²SCAN, both were far too narrow. VASP calculates every self-energy. Our own scripts extrapolate its results in mesh and basis, carry the basis's effect from state to state by a fit, interpolate between k-points, and add spin–orbit shifts from r²SCAN+U, or else PBEsol+U.", "caveats": ["In tests on several magnets, a second GW code with other pseudopotentials gave gaps up to 0.6 eV wider or narrower, which the stated numerical error doesn't cover.", "Iron's U was chosen here to suit measured enthalpies, one measured voltage and the measured band gap of Fe₂O₃."]}, "caution": "Some of these results are doubtful; see the notes after them.", "values": {"band_gap_by_G₀W₀_from_r²SCAN+U_in_eV": 3.43, "least_direct_gap_within_one_spin_by_G₀W₀_from_r²SCAN+U_in_eV": 3.43, "splitting_of_the_conduction_edge_between_the_spins_by_G₀W₀_from_r²SCAN+U_in_eV": 0, "splitting_of_the_valence_edge_between_the_spins_by_G₀W₀_from_r²SCAN+U_in_eV": 0, "edges_in_opposite_spins_by_G₀W₀_from_r²SCAN+U": false, "band_gap_of_the_r²SCAN+U_run_from_which_G₀W₀_starts_in_eV": 2.2, "margin_from_the_conduction_edge_up_to_the_lowest_empty_d_level_by_G₀W₀_from_r²SCAN+U_in_eV": 0, "band_gap_by_G₀W₀_from_r²SCAN+U_with_spin–orbit_coupling_in_eV": 3.43, "splitting_of_the_conduction_edge_between_the_spins_by_G₀W₀_from_r²SCAN+U_with_spin–orbit_coupling_in_eV": 0, "margin_from_the_conduction_edge_up_to_the_lowest_empty_d_level_by_G₀W₀_from_r²SCAN+U_with_spin–orbit_coupling_in_eV": 0}, "structure": {"origin_choice": 2, "cell": {"a": 3.297, "b": 3.779, "c": 7.9}, "sites": [["Fe", "2a", 0.25, 0.25, 0.1155], ["O", "2b", 0.25, 0.75, 0.048], ["Cl", "2b", 0.25, 0.75, 0.668]], "relaxed_in": "r²SCAN+U+rVV10 (U = 2.5 eV on Fe)", "starting_structure": "a measured one from the Crystallography Open Database"}, "notes_on_the_results": {"notes": ["G₀W₀ from r²SCAN+U, by VASP, on its structure and magnetic order from r²SCAN+U+rVV10, with the screening's full dependence on frequency and without spin–orbit coupling or phonons. The start has a U of 2.5 eV on Fe, on which the result depends. G₀W₀'s self-energy takes that term's place.", "Band gap by G₀W₀: 3.43 eV, direct. That is in the zone of the magnetic cell, which is twice as large as the crystal's primitive cell and folds its bands. Other k-points, in another valley or along a flat band, lie so near an edge in energy that whether the gap is direct is too close to tell.", "By their charge within the atoms' spheres, the states at the top are 41% O p, 25% Fe d and 17% Cl p, and those at the bottom 83% Fe d. In these runs r²SCAN+U's own gap is 2.20 eV, and these two states lie 2.34 eV apart in it. The electrons' permittivity ε∞, in the RPA on r²SCAN+U's orbitals, is 4.2 on the finest mesh. The quasiparticles' weights Z are 0.73 at the top and 0.66 at the bottom.", "Convergence: meshes of 4 and 16 k-points, with the screening and the empty bands cut off at 100 eV, put the two edge states 3.70 eV apart. Extrapolating the mesh changes that by 0.00 eV, and extrapolating the basis by −0.27 eV. These steps are numerical, and only their sum is G₀W₀'s gap. The basis's effect was found on a coarse mesh, in the chemical cell with parallel spins, with cutoffs of up to 400 eV, and carried to these states by a fit on their orbitals. The gap's numerical error is about ±0.17 eV, mostly from the basis.", "With spin–orbit coupling and the spins along c, the gap is 3.43 eV. The shifts are those of like states in self-consistent r²SCAN+U, at the edges' k-points and others near them in energy. That run has a U of 4 eV, starts from the collinear filling of the d orbitals, and tries no other."], "on_the_method": {"caveats": ["Its least direct gap is in the zone of its magnetic cell, which is larger than the crystal's primitive cell and folds its bands, so an indirect gap can appear direct.", "The gap's numerical error is about ±0.17 eV, mostly from the basis."], "uncertainty_of_the_calculation": {"band gap": "0.17 eV"}}}, "run_times": {"this_calculation": ["Our DFT code, r²SCAN+U+rVV10 single point with band energies (12 atoms, 192 k-points, bands at 3 k-points, spin-polarised): 17 s on 16 vCPUs (Intel Xeon)."]}}